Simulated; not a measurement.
{"formula": "Y5AuZn2", "space_group": "I4/mcm", "property": "Bader charges", "method": {"name": "r²SCAN, with Bader's analysis of the density", "program": "our DFT code", "known_error": "In our tests on over 100 crystals, our DFT code's and VASP's mean charges of an element differed by 0.01 e in the median, and by about 0.3 e at most, in perchlorates, where our DFT code's match a calculation with all the electrons."}, "notes": ["Sites are numbered by element in the order of the structure's list, and are given only where an element's atoms differ by 0.05 e or more.", "A Bader charge is not an oxidation state: in a salt it's usually smaller, and in an alloy it also counts how the atoms share the space.", "Our own script averages the atoms' charges, and gives any maximum of the density on a bond between two like atoms of a non-metal or metalloid to those atoms.", "Electrons between the atoms, as in an electride, count as an atom's unless the density has a maximum there.", "The values leave out spin–orbit coupling."], "values": {"mean_charges_e": {"Y": 1.34, "Au": -3.01, "Zn": -1.83}, "charges_of_unlike_sites_e": {"Y1": 1.22, "Y2": 1.36}, "mean_basin_volumes_Å3": {"Y": 20.0, "Au": 43.9, "Zn": 30.4}}, "structure": {"cell": {"a": 7.31, "c": 15.337}, "sites": [["Y", "4c", 0, 0, 0], ["Y", "16l", 0.171, 0.671, 0.1505], ["Au", "4a", 0, 0, 0.25], ["Zn", "8h", 0.3798, 0.8798, 0]], "relaxed_in": "r²SCAN", "starting_structure": "a calculated one from the Alexandria database"}, "ground_state": {"method": "r²SCAN", "program": "our DFT code", "energy_above_hull_meV_per_atom": 47, "magnetic_order": "none"}, "run_times": {"this_property": ["Our DFT code, r²SCAN single point with Bader charges (16 atoms, 245 k-points): 16 s on 16 vCPUs (AMD EPYC)."]}}